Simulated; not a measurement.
{"formula": "Zr2OsSi2", "space_group": "P4/mbm", "property": "optical response and colour of a metal", "method": {"name": "r²SCAN", "program": "dft", "known_error": "In our tests on 21 metals, its reflectance near 633 nm missed the measured one by 4 percentage points in the median, but by 19 to 28 in copper, TiN and AuAl₂, and in an earlier test by 38 in VN."}, "notes": ["The spectrum is that of independent particles, without local fields or spin–orbit coupling. The free electrons' damping isn't calculated, but taken as 0.1 eV. The transitions between bands are smeared by 0.1 eV, and their lifetimes, which would smooth peaks and dips, are left out.", "A reflectance is a flat surface's at normal incidence, and the colour is that of its mirror reflection in daylight. They and ε are means over polarisations. The film is free-standing and has that mean ε, and the sunlight is AM1.5G. The sphere is far smaller than the wavelength, and a value for a range is a mean over photon energy. The dip is the lowest clear local minimum from 390 to 750 nm, and its place is only rough.", "The lowest plasmon is taken as the first energy at which ε₁ rises through zero with an ε₂ under 2, or under 5 if that zero is sharp. The strongest peak of energy loss can lie far higher. Over 8 eV ε₁ often grazes zero, so the plasmon can be many eV wide, and another zero could have counted. Its energy hasn't been tested against measurement."], "values": {"unscreened_plasma_energy_of_free_electrons_eV": 1.96, "least_unscreened_plasma_energy_over_polarisations_eV": 1.84, "polarisation_of_plasmon_and_onset": "along c", "lowest_plasmon_eV": 19.24, "interband_onset_eV": null, "reflectance_percent": {"450 nm": 46, "550 nm": 49, "633 nm": 53, "650 nm": 53}, "permittivity_at_633_nm": {"ε1": 12, "ε2": 23}, "dip_in_reflectance": {"wavelength_nm": 490, "reflectance_percent": 44}, "interband_ε2": {"0.5 eV": 25, "0.75 eV": 21, "1 eV": 25, "1.25 eV": 26, "1.5 eV": 24, "2 eV": 23, "3 eV": 17, "5 eV": 10}, "colour_CIELAB": {"L*": 76, "a*": 4, "b*": 4, "C*": 5}, "sunlight_absorbed_by_an_opaque_piece_percent": 48, "daylight_through_a_10_nm_film_percent": 21, "width_of_hyperbolic_range_eV": 0.0, "absorption_of_a_small_sphere_in_water_um2_per_um3": {"400 to 700 nm": 11, "700 to 1350 nm": 3.2}, "mean_interband_ε2_from_800_to_2500_nm": 24}, "structure": {"cell": {"a": 6.315, "c": 4.176}, "sites": [["Zr", "4g", 0.1741, 0.6741, 0], ["Os", "2b", 0, 0, 0.5], ["Si", "4h", 0.3645, 0.8645, 0.5]], "relaxed_in": "r²SCAN", "starting_structure": "a calculated one from the Open Quantum Materials Database"}, "ground_state": {"method": "r²SCAN", "program": "dft", "energy_above_hull_meV_per_atom": 12, "magnetic_order": "none"}, "notes_on_the_results": {"notes": ["The free electrons' plasma energy is 1.96 eV (1.8 across c and 2.2 along c). The plasmon is given for light polarised along c, where the crystal conducts best. That polarisation's ε₁ first rises through zero at 0.31 eV, but with an ε₂ of 39 that is too damped to count as a plasmon. The lowest zero that is sharp, or has little loss, is the plasmon at 19.24 eV.", "Up to 8 eV, the mean ε₂ of the transitions between bands has local peaks of 27 at 1.2 eV and 13 at 7.1 eV. For light polarised along c, the ε₂ of the transitions between bands is already over 1 at 0.3 eV, the lowest energy that is looked at, so no onset is given. A clear window, in which it stays under 1 just above the plasmon, is looked for only where the plasmon lies under 5 eV.", "At 633 nm, by axis, ε is 19 + 28i across c and −2.2 + 13i along c. Depending on the polarisation, it reflects 54% across c and 50% along c, a contrast of 4 points.", "Between 0.5 and 5 eV, a small sphere of it in water absorbs with its most prominent peak at 2.28 eV, where its cross-section for each volume is 13 μm² per μm³ and ε is 1.1 + 7.4i for the polarisation that absorbs most. By 5 eV that cross-section has risen further, to 40. The sphere's plasmon needs ε₁ near −3.5 and a small ε₂.", "From 1.37 eV to 2.20 eV, ε₁ is negative for one polarisation and positive for another, and that is the widest of several such stretches. But to count as hyperbolic it has to be larger in size than ε₂ in both, and no such range is 0.05 eV wide. Within that stretch it comes nearest at 1.72 eV, where ε is 21 + 26i across c and −5.7 + 19i along c."]}, "run_times": {"this_property": ["r²SCAN single point with independent-particle optics (10 atoms, 350 k-points, 175-point k-mesh for the optics, 130 bands, k·p interpolation between the k-points): 73 s on 4 vCPUs (Intel Xeon)."]}}